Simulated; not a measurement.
{"material": "Hf in Ti", "family": "solutes and basal stacking faults in ruthenium and titanium", "design": {"metal": "Ti", "solute": "Hf"}, "subject": "A solute's effect on the basal stacking fault I₂ of an hcp metal", "method": "The DFT code: r²SCAN with PAW at 420 eV and Gaussian smearing of 0.2 eV, extrapolated to none. Periodic stacks of six basal layers of four atoms, with and without the intrinsic fault I₂, have their atoms relaxed in a fixed cell, on a mesh of 17×17×6 k-points in Ru and 15×15×6 in Ti. A solute's volume comes from the stress in a crystal of 96 atoms, which the learned potential PET-OMat (for Ru) or PET-MAD (for Ti) relaxes first. V, Cr, Mn, Fe and Co are given a starting spin. If that potential finds that a rattle lowers any stack with the solute, all four start from its rattled minima, on a coarser mesh.", "check_against_measurements": {"summary": "No measured slope was found for any hcp metal, so the checks are on others. Five solutes' slopes in Cu and Ag were off by 60% of their size, and the ratio between two pure fcc metals' faults by about 30%. A sixth slope, of Mg in Al (Kritzinger 1967), whose measured change is within its own error, was missed by 36 mJ/m² for each at.%. The one hcp metal with a measured fault, Co, came out with the wrong sign (−75 mJ/m², against 27, Korner 1983), and so isn't offered.", "properties": {"slope of the stacking-fault energy": {"bar": "unchecked", "least_change_taken_as_resolved": "20 mJ/m² per at.%"}}}, "limits": "All is at 0 K. The solute takes the place of a metal atom and lies at random, so it doesn't gather at the fault, and whether it would dissolve or precipitate isn't tested. Each solute has six images of itself two bond lengths away in its layer, with their spins parallel, and the slope is that between 0 and 4.2 at.%. A solute with spin starts from one state in each cell, and no lower one is sought.", "values": [{"property": "volume that one dissolved atom adds", "value": 5.187, "unit": "Å³"}, {"property": "stacking-fault energy of the pure metal", "value": 349.498, "unit": "mJ/m²"}, {"property": "slope of the stacking-fault energy", "value": -0.827, "unit": "mJ/m² per at.%"}], "report": "Ti is hcp here, with a = 2.935 Å, c = 4.637 Å and a bulk modulus of 118 GPa.\nIn the grain, Hf (in place of one Ti, 12 neighbours at 2.92–2.98 Å and the next at 4.09) changes the volume by +5.19 Å³, or +30% of one Ti atom's. The learned potential PET-MAD relaxed that cell, and r²SCAN's forces on it were too small to ask for a further step.\nAt 0 K, the intrinsic stacking fault of pure Ti costs 349.5 mJ/m². With Hf as a quarter of the first, second or third layer from the fault, it costs 333.6, 353.8 or 350.8. Their mean, 346.1, stands for a random solution of 4.2 at.%, at that solution's own volume, so each at.% changes the fault's energy by -0.83 mJ/m².", "cells": [{"cell": "clean grain", "k_mesh": [5, 5, 4], "energy_eV": -240419.26746947475, "stress_GPa": [[-0.0823, -0.0, 0.0], [-0.0, -0.0823, 0.0], [0.0, 0.0, -0.0944]], "total_site_moment_bohr_magnetons": 0.0, "start_made_by": "the ideal lattice", "start_angstrom": {"symbols": ["Ti", "Ti", "Ti", "Ti", "Ti", "Ti", "Ti", "Ti", "Ti", "Ti", "Ti", "Ti", "Ti", "Ti", "Ti", "Ti", "Ti", "Ti", "Ti", "Ti", "Ti", "Ti", "Ti", "Ti", "Ti", "Ti", "Ti", "Ti", "Ti", "Ti", "Ti", "Ti", "Ti", "Ti", "Ti", "Ti", "Ti", "Ti", "Ti", "Ti", "Ti", "Ti", "Ti", "Ti", "Ti", "Ti", "Ti", "Ti", "Ti", "Ti", "Ti", "Ti", "Ti", "Ti", "Ti", "Ti", "Ti", "Ti", "Ti", "Ti", "Ti", "Ti", "Ti", "Ti", "Ti", "Ti", "Ti", "Ti", "Ti", "Ti", "Ti", "Ti", "Ti", "Ti", "Ti", "Ti", "Ti", "Ti", "Ti", "Ti", "Ti", "Ti", "Ti", "Ti", "Ti", "Ti", "Ti", "Ti", "Ti", "Ti", "Ti", "Ti", "Ti", "Ti", "Ti", "Ti"], "cell": [[11.7404, 0.0, 0.0], [-5.8702, 10.167485, 0.0], [0.0, 0.0, 13.9107]], "positions": [[0.0, 0.0, 0.0], [0.0, 1.694581, 2.31845], [0.0, 0.0, 4.6369], [0.0, 1.694581, 6.95535], [0.0, 0.0, 9.2738], [0.0, 1.694581, 11.59225], [-1.46755, 2.541871, 0.0], [-1.46755, 4.236452, 2.31845], [-1.46755, 2.541871, 4.6369], [-1.46755, 4.236452, 6.95535], [-1.46755, 2.541871, 9.2738], [-1.46755, 4.236452, 11.59225], [-2.9351, 5.083742, 0.0], [-2.9351, 6.778323, 2.31845], [-2.9351, 5.083742, 4.6369], [-2.9351, 6.778323, 6.95535], [-2.9351, 5.083742, 9.2738], [-2.9351, 6.778323, 11.59225], [-4.40265, 7.625613, 0.0], [-4.40265, 9.320194, 2.31845], [-4.40265, 7.625613, 4.6369], [-4.40265, 9.320194, 6.95535], [-4.40265, 7.625613, 9.2738], [-4.40265, 9.320194, 11.59225], [2.9351, 0.0, 0.0], [2.9351, 1.694581, 2.31845], [2.9351, 0.0, 4.6369], [2.9351, 1.694581, 6.95535], [2.9351, 0.0, 9.2738], [2.9351, 1.694581, 11.59225], [1.46755, 2.541871, 0.0], [1.46755, 4.236452, 2.31845], [1.46755, 2.541871, 4.6369], [1.46755, 4.236452, 6.95535], [1.46755, 2.541871, 9.2738], [1.46755, 4.236452, 11.59225], [0.0, 5.083742, 0.0], [0.0, 6.778323, 2.31845], [0.0, 5.083742, 4.6369], [0.0, 6.778323, 6.95535], [0.0, 5.083742, 9.2738], [0.0, 6.778323, 11.59225], [-1.46755, 7.625613, 0.0], [-1.46755, 9.320194, 2.31845], [-1.46755, 7.625613, 4.6369], [-1.46755, 9.320194, 6.95535], [-1.46755, 7.625613, 9.2738], [-1.46755, 9.320194, 11.59225], [5.8702, 0.0, 0.0], [5.8702, 1.694581, 2.31845], [5.8702, 0.0, 4.6369], [5.8702, 1.694581, 6.95535], [5.8702, 0.0, 9.2738], [5.8702, 1.694581, 11.59225], [4.40265, 2.541871, 0.0], [4.40265, 4.236452, 2.31845], [4.40265, 2.541871, 4.6369], [4.40265, 4.236452, 6.95535], [4.40265, 2.541871, 9.2738], [4.40265, 4.236452, 11.59225], [2.9351, 5.083742, 0.0], [2.9351, 6.778323, 2.31845], [2.9351, 5.083742, 4.6369], [2.9351, 6.778323, 6.95535], [2.9351, 5.083742, 9.2738], [2.9351, 6.778323, 11.59225], [1.46755, 7.625613, 0.0], [1.46755, 9.320194, 2.31845], [1.46755, 7.625613, 4.6369], [1.46755, 9.320194, 6.95535], [1.46755, 7.625613, 9.2738], [1.46755, 9.320194, 11.59225], [8.8053, 0.0, 0.0], [8.8053, 1.694581, 2.31845], [8.8053, 0.0, 4.6369], [8.8053, 1.694581, 6.95535], [8.8053, 0.0, 9.2738], [8.8053, 1.694581, 11.59225], [7.33775, 2.541871, 0.0], [7.33775, 4.236452, 2.31845], [7.33775, 2.541871, 4.6369], [7.33775, 4.236452, 6.95535], [7.33775, 2.541871, 9.2738], [7.33775, 4.236452, 11.59225], [5.8702, 5.083742, 0.0], [5.8702, 6.778323, 2.31845], [5.8702, 5.083742, 4.6369], [5.8702, 6.778323, 6.95535], [5.8702, 5.083742, 9.2738], [5.8702, 6.778323, 11.59225], [4.40265, 7.625613, 0.0], [4.40265, 9.320194, 2.31845], [4.40265, 7.625613, 4.6369], [4.40265, 9.320194, 6.95535], [4.40265, 7.625613, 9.2738], [4.40265, 9.320194, 11.59225]]}, "relaxed_by_dft_angstrom": {"symbols": ["Ti", "Ti", "Ti", "Ti", "Ti", "Ti", "Ti", "Ti", "Ti", "Ti", "Ti", "Ti", "Ti", "Ti", "Ti", "Ti", "Ti", "Ti", "Ti", "Ti", "Ti", "Ti", "Ti", "Ti", "Ti", "Ti", "Ti", "Ti", "Ti", "Ti", "Ti", "Ti", "Ti", "Ti", "Ti", "Ti", "Ti", "Ti", "Ti", "Ti", "Ti", "Ti", "Ti", "Ti", "Ti", "Ti", "Ti", "Ti", "Ti", "Ti", "Ti", "Ti", "Ti", "Ti", "Ti", "Ti", "Ti", "Ti", "Ti", "Ti", "Ti", "Ti", "Ti", "Ti", "Ti", "Ti", "Ti", "Ti", "Ti", "Ti", "Ti", "Ti", "Ti", "Ti", "Ti", "Ti", "Ti", "Ti", "Ti", "Ti", "Ti", "Ti", "Ti", "Ti", "Ti", "Ti", "Ti", "Ti", "Ti", "Ti", "Ti", "Ti", "Ti", "Ti", "Ti", "Ti"], "cell": [[11.7404, 0.0, 0.0], [-5.8702, 10.167485, 0.0], [0.0, 0.0, 13.9107]], "positions": [[-0.0, -0.0, -0.0], [0.0, 1.694581, 2.31845], [-0.0, -0.0, 4.6369], [0.0, 1.694581, 6.95535], [-0.0, -0.0, 9.2738], [0.0, 1.694581, 11.59225], [-1.46755, 2.541871, -0.0], [-1.46755, 4.236452, 2.31845], [-1.46755, 2.541871, 4.6369], [-1.46755, 4.236452, 6.95535], [-1.46755, 2.541871, 9.2738], [-1.46755, 4.236452, 11.59225], [-2.9351, 5.083742, -0.0], [-2.9351, 6.778323, 2.31845], [-2.9351, 5.083742, 4.6369], [-2.9351, 6.778323, 6.95535], [-2.9351, 5.083742, 9.2738], [-2.9351, 6.778323, 11.59225], [-4.40265, 7.625613, -0.0], [-4.40265, 9.320194, 2.31845], [-4.40265, 7.625613, 4.6369], [-4.40265, 9.320194, 6.95535], [-4.40265, 7.625613, 9.2738], [-4.40265, 9.320194, 11.59225], [2.9351, -0.0, -0.0], [2.9351, 1.694581, 2.31845], [2.9351, -0.0, 4.6369], [2.9351, 1.694581, 6.95535], [2.9351, -0.0, 9.2738], [2.9351, 1.694581, 11.59225], [1.46755, 2.541871, -0.0], [1.46755, 4.236452, 2.31845], [1.46755, 2.541871, 4.6369], [1.46755, 4.236452, 6.95535], [1.46755, 2.541871, 9.2738], [1.46755, 4.236452, 11.59225], [-0.0, 5.083742, -0.0], [-0.0, 6.778323, 2.31845], [-0.0, 5.083742, 4.6369], [-0.0, 6.778323, 6.95535], [-0.0, 5.083742, 9.2738], [-0.0, 6.778323, 11.59225], [-1.46755, 7.625613, -0.0], [-1.46755, 9.320194, 2.31845], [-1.46755, 7.625613, 4.6369], [-1.46755, 9.320194, 6.95535], [-1.46755, 7.625613, 9.2738], [-1.46755, 9.320194, 11.59225], [5.8702, -0.0, -0.0], [5.8702, 1.694581, 2.31845], [5.8702, -0.0, 4.6369], [5.8702, 1.694581, 6.95535], [5.8702, -0.0, 9.2738], [5.8702, 1.694581, 11.59225], [4.40265, 2.541871, -0.0], [4.40265, 4.236452, 2.31845], [4.40265, 2.541871, 4.6369], [4.40265, 4.236452, 6.95535], [4.40265, 2.541871, 9.2738], [4.40265, 4.236452, 11.59225], [2.9351, 5.083742, -0.0], [2.9351, 6.778323, 2.31845], [2.9351, 5.083742, 4.6369], [2.9351, 6.778323, 6.95535], [2.9351, 5.083742, 9.2738], [2.9351, 6.778323, 11.59225], [1.46755, 7.625613, -0.0], [1.46755, 9.320194, 2.31845], [1.46755, 7.625613, 4.6369], [1.46755, 9.320194, 6.95535], [1.46755, 7.625613, 9.2738], [1.46755, 9.320194, 11.59225], [8.8053, -0.0, -0.0], [8.8053, 1.694581, 2.31845], [8.8053, -0.0, 4.6369], [8.8053, 1.694581, 6.95535], [8.8053, -0.0, 9.2738], [8.8053, 1.694581, 11.59225], [7.33775, 2.541871, -0.0], [7.33775, 4.236452, 2.31845], [7.33775, 2.541871, 4.6369], [7.33775, 4.236452, 6.95535], [7.33775, 2.541871, 9.2738], [7.33775, 4.236452, 11.59225], [5.8702, 5.083742, -0.0], [5.8702, 6.778323, 2.31845], [5.8702, 5.083742, 4.6369], [5.8702, 6.778323, 6.95535], [5.8702, 5.083742, 9.2738], [5.8702, 6.778323, 11.59225], [4.40265, 7.625613, -0.0], [4.40265, 9.320194, 2.31845], [4.40265, 7.625613, 4.6369], [4.40265, 9.320194, 6.95535], [4.40265, 7.625613, 9.2738], [4.40265, 9.320194, 11.59225]]}}, {"cell": "grain with one Hf", "site": "in place of one Ti, 12 neighbours at 2.92–2.98 Å and the next at 4.09", "energy_from_the_grain_eV": 0.0, "k_mesh": [5, 5, 4], "energy_eV": -253647.79209677473, "stress_GPa": [[-0.459, -0.0, -0.0], [-0.0, -0.459, -0.0], [-0.0, -0.0, -0.4421]], "total_site_moment_bohr_magnetons": 0.0, "start_made_by": "relaxation in the learned potential PET-MAD", "start_angstrom": {"symbols": ["Hf", "Ti", "Ti", "Ti", "Ti", "Ti", "Ti", "Ti", "Ti", "Ti", "Ti", "Ti", "Ti", "Ti", "Ti", "Ti", "Ti", "Ti", "Ti", "Ti", "Ti", "Ti", "Ti", "Ti", "Ti", "Ti", "Ti", "Ti", "Ti", "Ti", "Ti", "Ti", "Ti", "Ti", "Ti", "Ti", "Ti", "Ti", "Ti", "Ti", "Ti", "Ti", "Ti", "Ti", "Ti", "Ti", "Ti", "Ti", "Ti", "Ti", "Ti", "Ti", "Ti", "Ti", "Ti", "Ti", "Ti", "Ti", "Ti", "Ti", "Ti", "Ti", "Ti", "Ti", "Ti", "Ti", "Ti", "Ti", "Ti", "Ti", "Ti", "Ti", "Ti", "Ti", "Ti", "Ti", "Ti", "Ti", "Ti", "Ti", "Ti", "Ti", "Ti", "Ti", "Ti", "Ti", "Ti", "Ti", "Ti", "Ti", "Ti", "Ti", "Ti", "Ti", "Ti", "Ti"], "cell": [[11.7404, 0.0, 0.0], [-5.8702, 10.167485, 0.0], [0.0, 0.0, 13.9107]], "positions": [[0.000944, 0.003896, 0.004883], [0.000944, 1.740553, 2.353945], [0.000944, 0.003896, 4.642892], [0.000944, 1.693016, 6.960233], [0.000944, 0.003896, 9.277575], [0.000944, 1.740553, 11.566521], [-1.478309, 2.588461, 0.004883], [-1.472773, 4.246706, 2.331333], [-1.470209, 2.546802, 4.64907], [-1.463838, 4.241854, 6.960233], [-1.470209, 2.546802, 9.271397], [-1.472773, 4.246706, 11.589134], [-2.929416, 5.090375, 0.004883], [-2.931734, 6.7737, 2.331333], [-2.935991, 5.086579, 4.64806], [-2.931468, 6.783863, 6.960233], [-2.935991, 5.086579, 9.272406], [-2.931734, 6.7737, 11.589134], [-4.370584, 7.598028, 0.004883], [-4.365267, 9.303053, 2.353945], [-4.402612, 7.625873, 4.64907], [-4.406435, 9.326821, 6.960233], [-4.402612, 7.625873, 9.271397], [-4.365267, 9.303053, 11.566521], [2.978869, -0.007315, 0.004883], [2.920915, 1.689742, 2.319933], [2.938741, 0.006499, 4.64907], [2.941832, 1.701819, 6.960233], [2.938741, 0.006499, 9.271397], [2.920915, 1.689742, 11.600533], [1.480197, 2.588461, 0.004883], [1.474661, 4.246706, 2.331333], [1.472097, 2.546802, 4.64907], [1.465726, 4.241854, 6.960233], [1.472097, 2.546802, 9.271397], [1.474661, 4.246706, 11.589134], [0.000944, 5.092748, 0.004883], [0.000944, 6.78222, 2.328548], [0.000944, 5.08598, 4.64271], [0.000944, 6.78222, 6.960233], [0.000944, 5.08598, 9.277757], [0.000944, 6.78222, 11.591919], [-1.462181, 7.626955, 0.004883], [-1.458016, 9.326253, 2.331333], [-1.468043, 7.630339, 4.64271], [-1.466686, 9.320941, 6.960233], [-1.468043, 7.630339, 9.277757], [-1.458016, 9.326253, 11.589134], [5.871144, -0.001577, 0.004883], [5.871144, 1.696528, 2.321952], [5.871144, 0.006015, 4.64806], [5.871144, 1.700146, 6.960233], [5.871144, 0.006015, 9.272406], [5.871144, 1.696528, 11.598514], [4.40851, 2.548605, 0.004883], [4.401906, 4.241323, 2.321952], [4.404273, 2.54616, 4.637387], [4.40504, 4.239514, 6.960233], [4.404273, 2.54616, 9.283079], [4.401906, 4.241323, 11.598514], [2.931304, 5.090375, 0.004883], [2.933622, 6.7737, 2.331333], [2.937879, 5.086579, 4.64806], [2.933356, 6.783863, 6.960233], [2.937879, 5.086579, 9.272406], [2.933622, 6.7737, 11.589134], [1.464069, 7.626955, 0.004883], [1.459905, 9.326253, 2.331333], [1.469931, 7.630339, 4.64271], [1.468574, 9.320941, 6.960233], [1.469931, 7.630339, 9.277757], [1.459905, 9.326253, 11.589134], [8.763419, -0.007315, 0.004883], [8.821374, 1.689742, 2.319933], [8.803547, 0.006499, 4.64907], [8.800456, 1.701819, 6.960233], [8.803547, 0.006499, 9.271397], [8.821374, 1.689742, 11.600533], [7.333779, 2.548605, 0.004883], [7.340382, 4.241323, 2.321952], [7.338015, 2.54616, 4.637387], [7.337248, 4.239514, 6.960233], [7.338015, 2.54616, 9.283079], [7.340382, 4.241323, 11.598514], [5.871144, 5.081963, 0.004883], [5.871144, 6.79969, 2.319933], [5.871144, 5.086854, 4.637387], [5.871144, 6.775536, 6.960233], [5.871144, 5.086854, 9.283079], [5.871144, 6.79969, 11.600533], [4.372472, 7.598028, 0.004883], [4.367155, 9.303053, 2.353945], [4.4045, 7.625873, 4.64907], [4.408324, 9.326821, 6.960233], [4.4045, 7.625873, 9.271397], [4.367155, 9.303053, 11.566521]]}, "relaxed_by_dft_angstrom": {"symbols": ["Hf", "Ti", "Ti", "Ti", "Ti", "Ti", "Ti", "Ti", "Ti", "Ti", "Ti", "Ti", "Ti", "Ti", "Ti", "Ti", "Ti", "Ti", "Ti", "Ti", "Ti", "Ti", "Ti", "Ti", "Ti", "Ti", "Ti", "Ti", "Ti", "Ti", "Ti", "Ti", "Ti", "Ti", "Ti", "Ti", "Ti", "Ti", "Ti", "Ti", "Ti", "Ti", "Ti", "Ti", "Ti", "Ti", "Ti", "Ti", "Ti", "Ti", "Ti", "Ti", "Ti", "Ti", "Ti", "Ti", "Ti", "Ti", "Ti", "Ti", "Ti", "Ti", "Ti", "Ti", "Ti", "Ti", "Ti", "Ti", "Ti", "Ti", "Ti", "Ti", "Ti", "Ti", "Ti", "Ti", "Ti", "Ti", "Ti", "Ti", "Ti", "Ti", "Ti", "Ti", "Ti", "Ti", "Ti", "Ti", "Ti", "Ti", "Ti", "Ti", "Ti", "Ti", "Ti", "Ti"], "cell": [[11.7404, 0.0, 0.0], [-5.8702, 10.167485, 0.0], [0.0, 0.0, 13.9107]], "positions": [[0.000944, 0.003896, 0.004883], [0.000944, 1.740553, 2.353945], [0.000944, 0.003896, 4.642892], [0.000944, 1.693016, 6.960233], [0.000944, 0.003896, 9.277575], [0.000944, 1.740553, 11.566521], [-1.478309, 2.588461, 0.004883], [-1.472773, 4.246706, 2.331333], [-1.470209, 2.546802, 4.64907], [-1.463838, 4.241854, 6.960233], [-1.470209, 2.546802, 9.271397], [-1.472773, 4.246706, 11.589134], [-2.929416, 5.090375, 0.004883], [-2.931734, 6.7737, 2.331333], [-2.935991, 5.086579, 4.64806], [-2.931468, 6.783864, 6.960233], [-2.935991, 5.086579, 9.272406], [-2.931734, 6.7737, 11.589134], [-4.370584, 7.598028, 0.004883], [-4.365267, 9.303053, 2.353945], [-4.402612, 7.625873, 4.64907], [-4.406435, 9.326821, 6.960233], [-4.402612, 7.625873, 9.271397], [-4.365267, 9.303053, 11.566521], [2.978869, -0.007315, 0.004883], [2.920914, 1.689742, 2.319933], [2.938741, 0.006499, 4.64907], [2.941832, 1.701819, 6.960233], [2.938741, 0.006499, 9.271397], [2.920914, 1.689742, 11.600533], [1.480197, 2.588461, 0.004883], [1.474661, 4.246706, 2.331333], [1.472097, 2.546802, 4.64907], [1.465726, 4.241854, 6.960233], [1.472097, 2.546802, 9.271397], [1.474661, 4.246706, 11.589134], [0.000944, 5.092748, 0.004883], [0.000944, 6.78222, 2.328548], [0.000944, 5.08598, 4.64271], [0.000944, 6.78222, 6.960233], [0.000944, 5.08598, 9.277757], [0.000944, 6.78222, 11.591919], [-1.462181, 7.626955, 0.004883], [-1.458017, 9.326253, 2.331333], [-1.468043, 7.630339, 4.64271], [-1.466686, 9.320941, 6.960233], [-1.468043, 7.630339, 9.277757], [-1.458017, 9.326253, 11.589134], [5.871144, -0.001577, 0.004883], [5.871144, 1.696528, 2.321952], [5.871144, 0.006015, 4.64806], [5.871144, 1.700146, 6.960233], [5.871144, 0.006015, 9.272406], [5.871144, 1.696528, 11.598514], [4.408509, 2.548605, 0.004883], [4.401906, 4.241323, 2.321952], [4.404273, 2.54616, 4.637387], [4.40504, 4.239514, 6.960233], [4.404273, 2.54616, 9.283079], [4.401906, 4.241323, 11.598514], [2.931304, 5.090375, 0.004883], [2.933622, 6.7737, 2.331333], [2.937879, 5.086579, 4.64806], [2.933356, 6.783864, 6.960233], [2.937879, 5.086579, 9.272406], [2.933622, 6.7737, 11.589134], [1.464069, 7.626955, 0.004883], [1.459905, 9.326253, 2.331333], [1.469931, 7.630339, 4.64271], [1.468574, 9.320941, 6.960233], [1.469931, 7.630339, 9.277757], [1.459905, 9.326253, 11.589134], [8.763419, -0.007315, 0.004883], [8.821374, 1.689742, 2.319933], [8.803547, 0.006499, 4.64907], [8.800456, 1.701819, 6.960233], [8.803547, 0.006499, 9.271397], [8.821374, 1.689742, 11.600533], [7.333779, 2.548605, 0.004883], [7.340382, 4.241323, 2.321952], [7.338015, 2.54616, 4.637387], [7.337248, 4.239514, 6.960233], [7.338015, 2.54616, 9.283079], [7.340382, 4.241323, 11.598514], [5.871144, 5.081963, 0.004883], [5.871144, 6.79969, 2.319933], [5.871144, 5.086854, 4.637387], [5.871144, 6.775536, 6.960233], [5.871144, 5.086854, 9.283079], [5.871144, 6.79969, 11.600533], [4.372472, 7.598028, 0.004883], [4.367155, 9.303053, 2.353945], [4.4045, 7.625873, 4.64907], [4.408323, 9.326821, 6.960233], [4.4045, 7.625873, 9.271397], [4.367155, 9.303053, 11.566521]]}}, {"cell": "close-packed stack, pure, with no fault", "k_mesh": [15, 15, 6], "energy_eV": -60104.81700104462, "stress_GPa": [[-0.0911, -0.0, 0.0], [-0.0, -0.0911, 0.0], [0.0, 0.0, -0.0926]], "total_site_moment_bohr_magnetons": 0.0, "start_made_by": "the ideal lattice", "start_angstrom": {"symbols": ["Ti", "Ti", "Ti", "Ti", "Ti", "Ti", "Ti", "Ti", "Ti", "Ti", "Ti", "Ti", "Ti", "Ti", "Ti", "Ti", "Ti", "Ti", "Ti", "Ti", "Ti", "Ti", "Ti", "Ti"], "cell": [[5.87, 0.0, 0.0], [2.935, 5.083569, 0.0], [0.0, 0.0, 13.911]], "positions": [[0.0, 0.0, 0.0], [7.3375, 4.236308, 2.3185], [1.4675, 2.541785, 0.0], [5.87, 1.694523, 2.3185], [2.935, 0.0, 0.0], [4.4025, 4.236308, 2.3185], [4.4025, 2.541785, 0.0], [2.935, 1.694523, 2.3185], [0.0, 0.0, 4.637], [7.3375, 4.236308, 6.9555], [1.4675, 2.541785, 4.637], [5.87, 1.694523, 6.9555], [2.935, 0.0, 4.637], [4.4025, 4.236308, 6.9555], [4.4025, 2.541785, 4.637], [2.935, 1.694523, 6.9555], [0.0, 0.0, 9.274], [7.3375, 4.236308, 11.5925], [1.4675, 2.541785, 9.274], [5.87, 1.694523, 11.5925], [2.935, 0.0, 9.274], [4.4025, 4.236308, 11.5925], [4.4025, 2.541785, 9.274], [2.935, 1.694523, 11.5925]]}, "relaxed_by_dft_angstrom": {"symbols": ["Ti", "Ti", "Ti", "Ti", "Ti", "Ti", "Ti", "Ti", "Ti", "Ti", "Ti", "Ti", "Ti", "Ti", "Ti", "Ti", "Ti", "Ti", "Ti", "Ti", "Ti", "Ti", "Ti", "Ti"], "cell": [[5.87, 0.0, 0.0], [2.935, 5.083569, 0.0], [0.0, 0.0, 13.911]], "positions": [[-0.0, 0.0, 0.0], [7.3375, 4.236308, 2.3185], [1.4675, 2.541785, 0.0], [5.87, 1.694523, 2.3185], [2.935, 0.0, 0.0], [4.4025, 4.236308, 2.3185], [4.4025, 2.541785, 0.0], [2.935, 1.694523, 2.3185], [-0.0, 0.0, 4.637], [7.3375, 4.236308, 6.9555], [1.4675, 2.541785, 4.637], [5.87, 1.694523, 6.9555], [2.935, 0.0, 4.637], [4.4025, 4.236308, 6.9555], [4.4025, 2.541785, 4.637], [2.935, 1.694523, 6.9555], [-0.0, 0.0, 9.274], [7.3375, 4.236308, 11.5925], [1.4675, 2.541785, 9.274], [5.87, 1.694523, 11.5925], [2.935, 0.0, 9.274], [4.4025, 4.236308, 11.5925], [4.4025, 2.541785, 9.274], [2.935, 1.694523, 11.5925]]}}, {"cell": "close-packed stack, pure, with a fault", "k_mesh": [15, 15, 6], "energy_eV": -60104.166062664975, "stress_GPa": [[0.0061, 0.0, -0.0003], [0.0, 0.0061, 0.0002], [-0.0003, 0.0002, -1.2946]], "total_site_moment_bohr_magnetons": 0.0, "start_made_by": "the ideal lattice", "start_angstrom": {"symbols": ["Ti", "Ti", "Ti", "Ti", "Ti", "Ti", "Ti", "Ti", "Ti", "Ti", "Ti", "Ti", "Ti", "Ti", "Ti", "Ti", "Ti", "Ti", "Ti", "Ti", "Ti", "Ti", "Ti", "Ti"], "cell": [[5.87, 0.0, 0.0], [2.935, 5.083569, 0.0], [-1.4675, 0.847262, 13.911]], "positions": [[0.0, 0.0, 0.0], [7.3375, 4.236308, 2.3185], [1.4675, 2.541785, 0.0], [5.87, 1.694523, 2.3185], [2.935, 0.0, 0.0], [4.4025, 4.236308, 2.3185], [4.4025, 2.541785, 0.0], [2.935, 1.694523, 2.3185], [2.935, 5.083569, 4.637], [1.4675, 4.236308, 6.9555], [1.4675, 2.541785, 4.637], [-0.0, 1.694523, 6.9555], [5.87, 5.083569, 4.637], [4.4025, 4.236308, 6.9555], [4.4025, 2.541785, 4.637], [2.935, 1.694523, 6.9555], [2.935, 5.083569, 9.274], [1.4675, 4.236308, 11.5925], [1.4675, 2.541785, 9.274], [-0.0, 1.694523, 11.5925], [5.87, 5.083569, 9.274], [4.4025, 4.236308, 11.5925], [4.4025, 2.541785, 9.274], [2.935, 1.694523, 11.5925]]}, "relaxed_by_dft_angstrom": {"symbols": ["Ti", "Ti", "Ti", "Ti", "Ti", "Ti", "Ti", "Ti", "Ti", "Ti", "Ti", "Ti", "Ti", "Ti", "Ti", "Ti", "Ti", "Ti", "Ti", "Ti", "Ti", "Ti", "Ti", "Ti"], "cell": [[5.87, 0.0, 0.0], [2.935, 5.083569, 0.0], [-1.4675, 0.847262, 13.911]], "positions": [[0.000113, -6.5e-05, 0.008602], [7.337815, 4.236126, 2.331054], [1.467613, 2.541719, 0.008602], [5.870315, 1.694342, 2.331054], [2.935113, -6.5e-05, 0.008602], [4.402815, 4.236126, 2.331054], [4.402613, 2.541719, 0.008602], [2.935315, 1.694342, 2.331054], [2.935317, 5.083386, 4.650367], [1.467183, 4.236491, 6.942133], [1.467817, 2.541601, 4.650367], [-0.000317, 1.694707, 6.942133], [5.870317, 5.083386, 4.650367], [4.402183, 4.236491, 6.942133], [4.402817, 2.541601, 4.650367], [2.934683, 1.694707, 6.942133], [2.934685, 5.083751, 9.261446], [1.467387, 4.236373, 11.583898], [1.467185, 2.541966, 9.261446], [-0.000113, 1.694589, 11.583898], [5.869685, 5.083751, 9.261446], [4.402387, 4.236373, 11.583898], [4.402185, 2.541966, 9.261446], [2.934887, 1.694589, 11.583898]]}}, {"cell": "close-packed stack, one Hf, with no fault", "k_mesh": [15, 15, 6], "energy_eV": -73333.33522066752, "stress_GPa": [[-0.1562, -0.0, -0.0], [-0.0, -0.1562, -0.0], [-0.0, -0.0, -0.0796]], "total_site_moment_bohr_magnetons": 0.0, "start_made_by": "the ideal lattice", "start_angstrom": {"symbols": ["Hf", "Ti", "Ti", "Ti", "Ti", "Ti", "Ti", "Ti", "Ti", "Ti", "Ti", "Ti", "Ti", "Ti", "Ti", "Ti", "Ti", "Ti", "Ti", "Ti", "Ti", "Ti", "Ti", "Ti"], "cell": [[5.894, 0.0, 0.0], [2.947, 5.104354, 0.0], [0.0, 0.0, 13.968]], "positions": [[0.0, 0.0, 0.0], [7.3675, 4.253628, 2.328], [1.4735, 2.552177, 0.0], [5.894, 1.701451, 2.328], [2.947, 0.0, 0.0], [4.4205, 4.253628, 2.328], [4.4205, 2.552177, 0.0], [2.947, 1.701451, 2.328], [0.0, 0.0, 4.656], [7.3675, 4.253628, 6.984], [1.4735, 2.552177, 4.656], [5.894, 1.701451, 6.984], [2.947, 0.0, 4.656], [4.4205, 4.253628, 6.984], [4.4205, 2.552177, 4.656], [2.947, 1.701451, 6.984], [0.0, 0.0, 9.312], [7.3675, 4.253628, 11.64], [1.4735, 2.552177, 9.312], [5.894, 1.701451, 11.64], [2.947, 0.0, 9.312], [4.4205, 4.253628, 11.64], [4.4205, 2.552177, 9.312], [2.947, 1.701451, 11.64]]}, "relaxed_by_dft_angstrom": {"symbols": ["Hf", "Ti", "Ti", "Ti", "Ti", "Ti", "Ti", "Ti", "Ti", "Ti", "Ti", "Ti", "Ti", "Ti", "Ti", "Ti", "Ti", "Ti", "Ti", "Ti", "Ti", "Ti", "Ti", "Ti"], "cell": [[5.894, 0.0, 0.0], [2.947, 5.104354, 0.0], [0.0, 0.0, 13.968]], "positions": [[-0.0, -0.0, -0.0], [7.351351, 4.244305, 2.3756], [1.453951, 2.563464, -0.0], [5.894, 1.720098, 2.3756], [2.947, -0.022574, -0.0], [4.436649, 4.244305, 2.3756], [4.440049, 2.563464, -0.0], [2.947, 1.701451, 2.329402], [-0.0, -0.0, 4.678089], [7.368347, 4.254117, 6.984], [1.478404, 2.549346, 4.669038], [5.894, 1.700473, 6.984], [2.947, 0.005662, 4.669038], [4.419653, 4.254117, 6.984], [4.415596, 2.549346, 4.669038], [2.947, 1.701451, 6.984], [-0.0, -0.0, 9.289911], [7.351351, 4.244305, 11.5924], [1.478404, 2.549346, 9.298962], [5.894, 1.720098, 11.5924], [2.947, 0.005662, 9.298962], [4.436649, 4.244305, 11.5924], [4.415596, 2.549346, 9.298962], [2.947, 1.701451, 11.638598]]}}, {"cell": "close-packed stack, one Hf in layer 1 from a fault", "k_mesh": [15, 15, 6], "energy_eV": -73332.70881074418, "stress_GPa": [[-0.0368, 0.0006, -0.0003], [0.0006, -0.0361, 0.0002], [-0.0003, 0.0002, -1.1946]], "total_site_moment_bohr_magnetons": 0.0, "start_made_by": "the ideal lattice", "start_angstrom": {"symbols": ["Hf", "Ti", "Ti", "Ti", "Ti", "Ti", "Ti", "Ti", "Ti", "Ti", "Ti", "Ti", "Ti", "Ti", "Ti", "Ti", "Ti", "Ti", "Ti", "Ti", "Ti", "Ti", "Ti", "Ti"], "cell": [[5.894, 0.0, 0.0], [2.947, 5.104354, 0.0], [-1.4735, 0.850726, 13.968]], "positions": [[0.0, 0.0, 0.0], [7.3675, 4.253628, 2.328], [1.4735, 2.552177, 0.0], [5.894, 1.701451, 2.328], [2.947, 0.0, 0.0], [4.4205, 4.253628, 2.328], [4.4205, 2.552177, 0.0], [2.947, 1.701451, 2.328], [2.947, 5.104354, 4.656], [1.4735, 4.253628, 6.984], [1.4735, 2.552177, 4.656], [-0.0, 1.701451, 6.984], [5.894, 5.104354, 4.656], [4.4205, 4.253628, 6.984], [4.4205, 2.552177, 4.656], [2.947, 1.701451, 6.984], [2.947, 5.104354, 9.312], [1.4735, 4.253628, 11.64], [1.4735, 2.552177, 9.312], [-0.0, 1.701451, 11.64], [5.894, 5.104354, 9.312], [4.4205, 4.253628, 11.64], [4.4205, 2.552177, 9.312], [2.947, 1.701451, 11.64]]}, "relaxed_by_dft_angstrom": {"symbols": ["Hf", "Ti", "Ti", "Ti", "Ti", "Ti", "Ti", "Ti", "Ti", "Ti", "Ti", "Ti", "Ti", "Ti", "Ti", "Ti", "Ti", "Ti", "Ti", "Ti", "Ti", "Ti", "Ti", "Ti"], "cell": [[5.894, 0.0, 0.0], [2.947, 5.104354, 0.0], [-1.4735, 0.850726, 13.968]], "positions": [[-2.6e-05, 1.4e-05, 0.010307], [7.348967, 4.242878, 2.383294], [1.475784, 2.550858, 0.00743], [5.894043, 1.722876, 2.383294], [2.947056, 0.002386, 0.008588], [4.438902, 4.243004, 2.385205], [4.418462, 2.550935, 0.008588], [2.946796, 1.701569, 2.336014], [2.947461, 5.104088, 4.691641], [1.473314, 4.255825, 6.969908], [1.477115, 2.55009, 4.677412], [-0.001996, 1.700514, 6.969908], [5.893614, 5.108378, 4.68154], [4.420558, 4.253594, 6.980807], [4.416822, 2.550499, 4.68154], [2.948781, 1.700423, 6.964062], [2.95208, 5.101421, 9.294811], [1.473394, 4.23253, 11.583566], [1.473045, 2.55244, 9.267462], [0.018218, 1.712092, 11.583566], [5.888953, 5.101008, 9.291674], [4.420743, 4.253488, 11.646291], [4.420875, 2.558221, 9.291674], [2.929039, 1.711821, 11.58142]]}}, {"cell": "close-packed stack, one Hf in layer 2 from a fault", "k_mesh": [15, 15, 6], "energy_eV": -73332.67086608776, "stress_GPa": [[-0.0467, 0.0005, 0.0002], [0.0005, -0.0461, -0.0001], [0.0002, -0.0001, -1.3023]], "total_site_moment_bohr_magnetons": 0.0, "start_made_by": "the ideal lattice", "start_angstrom": {"symbols": ["Ti", "Hf", "Ti", "Ti", "Ti", "Ti", "Ti", "Ti", "Ti", "Ti", "Ti", "Ti", "Ti", "Ti", "Ti", "Ti", "Ti", "Ti", "Ti", "Ti", "Ti", "Ti", "Ti", "Ti"], "cell": [[5.894, 0.0, 0.0], [2.947, 5.104354, 0.0], [-1.4735, 0.850726, 13.968]], "positions": [[0.0, 0.0, 0.0], [7.3675, 4.253628, 2.328], [1.4735, 2.552177, 0.0], [5.894, 1.701451, 2.328], [2.947, 0.0, 0.0], [4.4205, 4.253628, 2.328], [4.4205, 2.552177, 0.0], [2.947, 1.701451, 2.328], [2.947, 5.104354, 4.656], [1.4735, 4.253628, 6.984], [1.4735, 2.552177, 4.656], [-0.0, 1.701451, 6.984], [5.894, 5.104354, 4.656], [4.4205, 4.253628, 6.984], [4.4205, 2.552177, 4.656], [2.947, 1.701451, 6.984], [2.947, 5.104354, 9.312], [1.4735, 4.253628, 11.64], [1.4735, 2.552177, 9.312], [-0.0, 1.701451, 11.64], [5.894, 5.104354, 9.312], [4.4205, 4.253628, 11.64], [4.4205, 2.552177, 9.312], [2.947, 1.701451, 11.64]]}, "relaxed_by_dft_angstrom": {"symbols": ["Ti", "Hf", "Ti", "Ti", "Ti", "Ti", "Ti", "Ti", "Ti", "Ti", "Ti", "Ti", "Ti", "Ti", "Ti", "Ti", "Ti", "Ti", "Ti", "Ti", "Ti", "Ti", "Ti", "Ti"], "cell": [[5.894, 0.0, 0.0], [2.947, 5.104354, 0.0], [-1.4735, 0.850726, 13.968]], "positions": [[0.019404, 0.01129, -0.045662], [7.36738, 4.253697, 2.338294], [1.473424, 2.529728, -0.045662], [5.919254, 1.686871, 2.338653], [2.927092, 0.011494, -0.045385], [4.42031, 4.282609, 2.339555], [4.420405, 2.552232, 0.024781], [2.921807, 1.687125, 2.339555], [2.962821, 5.113349, 4.714796], [1.472073, 4.254452, 6.99495], [1.47362, 2.533978, 4.714796], [-0.005311, 1.704518, 6.980579], [5.87821, 5.11347, 4.71572], [4.42191, 4.248231, 6.985778], [4.420504, 2.552174, 4.672269], [2.952379, 1.702929, 6.985778], [2.946724, 5.100176, 9.297923], [1.483317, 4.24796, 11.628898], [1.476981, 2.554505, 9.297923], [0.000553, 1.701132, 11.58837], [5.894217, 5.104229, 9.309923], [4.411021, 4.24847, 11.626015], [4.417179, 2.554094, 9.296136], [2.946727, 1.712239, 11.626015]]}}, {"cell": "close-packed stack, one Hf in layer 3 from a fault", "k_mesh": [15, 15, 6], "energy_eV": -73332.67657050527, "stress_GPa": [[-0.023, -0.0002, 0.0004], [-0.0002, -0.0233, -0.0002], [0.0004, -0.0002, -1.3285]], "total_site_moment_bohr_magnetons": 0.0, "start_made_by": "the ideal lattice", "start_angstrom": {"symbols": ["Ti", "Ti", "Ti", "Ti", "Ti", "Ti", "Ti", "Ti", "Hf", "Ti", "Ti", "Ti", "Ti", "Ti", "Ti", "Ti", "Ti", "Ti", "Ti", "Ti", "Ti", "Ti", "Ti", "Ti"], "cell": [[5.894, 0.0, 0.0], [2.947, 5.104354, 0.0], [-1.4735, 0.850726, 13.968]], "positions": [[0.0, 0.0, 0.0], [7.3675, 4.253628, 2.328], [1.4735, 2.552177, 0.0], [5.894, 1.701451, 2.328], [2.947, 0.0, 0.0], [4.4205, 4.253628, 2.328], [4.4205, 2.552177, 0.0], [2.947, 1.701451, 2.328], [2.947, 5.104354, 4.656], [1.4735, 4.253628, 6.984], [1.4735, 2.552177, 4.656], [-0.0, 1.701451, 6.984], [5.894, 5.104354, 4.656], [4.4205, 4.253628, 6.984], [4.4205, 2.552177, 4.656], [2.947, 1.701451, 6.984], [2.947, 5.104354, 9.312], [1.4735, 4.253628, 11.64], [1.4735, 2.552177, 9.312], [-0.0, 1.701451, 11.64], [5.894, 5.104354, 9.312], [4.4205, 4.253628, 11.64], [4.4205, 2.552177, 9.312], [2.947, 1.701451, 11.64]]}, "relaxed_by_dft_angstrom": {"symbols": ["Ti", "Ti", "Ti", "Ti", "Ti", "Ti", "Ti", "Ti", "Hf", "Ti", "Ti", "Ti", "Ti", "Ti", "Ti", "Ti", "Ti", "Ti", "Ti", "Ti", "Ti", "Ti", "Ti", "Ti"], "cell": [[5.894, 0.0, 0.0], [2.947, 5.104354, 0.0], [-1.4735, 0.850726, 13.968]], "positions": [[0.000717, -0.000414, -0.01642], [7.348858, 4.242918, 2.292665], [1.478439, 2.549325, -0.003031], [5.893954, 1.72295, 2.292665], [2.946367, 0.005226, -0.00285], [4.439241, 4.242808, 2.293013], [4.415657, 2.550112, -0.00285], [2.947174, 1.701351, 2.336397], [2.946924, 5.104398, 4.666216], [1.456535, 4.244024, 7.018031], [1.45468, 2.563043, 4.672343], [-0.000165, 1.720946, 7.018031], [5.894098, 5.08268, 4.672395], [4.437383, 4.243881, 7.018151], [4.439319, 2.562929, 4.672395], [2.947141, 1.70137, 6.970095], [2.94814, 5.103696, 9.32208], [1.474675, 4.253608, 11.63062], [1.478991, 2.549007, 9.311676], [0.000605, 1.700444, 11.63062], [5.892827, 5.110193, 9.312684], [4.419292, 4.254326, 11.635206], [4.414857, 2.550273, 9.312684], [2.946293, 1.70186, 11.627181]]}}], "run_times": ["r²SCAN lattice constants in the DFT code (2 atoms): 86 s on 16 vCPUs (Intel Xeon).", "r²SCAN equation of state in the DFT code (2 atoms): 23 s on 16 vCPUs (Intel Xeon).", "vibrations with the learned potential PET-MAD (96 atoms): 45 s on 16 vCPUs (AMD EPYC).", "search for sites, and vibrations, with the learned potential PET-MAD (96 atoms): 106 s on 16 vCPUs (AMD EPYC).", "r²SCAN relaxation, 4 runs (24 to 96 atoms): 23 to 380 s each on 16 vCPUs (AMD EPYC, Intel Xeon).", "r²SCAN relaxation, 4 runs (24 atoms): 325 to 561 s each on 60 vCPUs (AMD EPYC).", "search for states of lower symmetry with the learned potential PET-MAD (24 atoms): 25 s on 16 vCPUs (AMD EPYC)."]}